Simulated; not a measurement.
{"formula": "Cs4NaHf3H2F19", "space_group": "P2_1/m", "property": "Bader charges", "method": {"name": "r²SCAN, with Bader's analysis of the density", "program": "our DFT code", "known_error": "In our tests on over 100 crystals, our DFT code's and VASP's mean charges of an element differed by 0.01 e in the median, and by about 0.3 e at most, in perchlorates, where our DFT code's match a calculation with all the electrons."}, "notes": ["A Bader charge is not an oxidation state: in a salt it's usually smaller, and in an alloy it also counts how the atoms share the space.", "Our own script averages the atoms' charges, and gives any maximum of the density on a bond between two like atoms of a non-metal or metalloid to those atoms.", "The values leave out spin–orbit coupling.", "The remaining notes are on the crystal's structure and ground state.", "The gap of a halide in r²SCAN is typically 25 to 35% too narrow, by our tests."], "values": {"mean_charges_e": {"Cs": 0.94, "Na": 0.91, "Hf": 2.92, "H": 0.75, "F": -0.79}, "mean_basin_volumes_Å3": {"Cs": 36.0, "Na": 7.8, "Hf": 9.4, "H": 0.9, "F": 15.9}}, "structure": {"cell": {"a": 11.512, "b": 6.859, "c": 13.229, "beta": 110.25}, "sites": [["Cs", "2e", 0.0243, 0.25, 0.4278], ["Cs", "2e", 0.4685, 0.25, 0.0848], ["Cs", "2e", 0.6377, 0.25, 0.4234], ["Cs", "2e", 0.8549, 0.25, 0.0755], ["Na", "2e", 0.2356, 0.25, 0.2489], ["Hf", "2e", 0.2702, 0.25, 0.7522], ["Hf", "2e", 0.5826, 0.25, 0.7443], ["Hf", "2e", 0.905, 0.25, 0.7541], ["H", "2e", 0.1196, 0.25, 1.0008], ["H", "2e", 0.3672, 0.25, 0.4976], ["F", "2e", 0.0062, 0.25, 0.9192], ["F", "2e", 0.0947, 0.25, 0.7721], ["F", "2e", 0.196, 0.25, 0.0645], ["F", "2e", 0.2879, 0.25, 0.4373], ["F", "2e", 0.4807, 0.25, 0.5805], ["F", "2e", 0.5871, 0.25, 0.8968], ["F", "2e", 0.7167, 0.25, 0.6559], ["F", "2e", 0.7792, 0.25, 0.8413], ["F", "2e", 0.9041, 0.25, 0.6025], ["F", "4f", 0.0848, 0.0401, 0.2401], ["F", "4f", 0.1808, 0.0516, 0.6391], ["F", "4f", 0.3038, 0.0531, 0.8722], ["F", "4f", 0.3769, 0.0327, 0.2602], ["F", "4f", 0.4161, 0.08, 0.7347]], "relaxed_in": "r²SCAN", "starting_structure": "a calculated one from the Materials Project"}, "ground_state": {"method": "r²SCAN", "program": "our DFT code", "energy_above_hull_meV_per_atom": 0, "magnetic_order": "none"}, "run_times": {"this_property": ["Our DFT code, r²SCAN single point with Bader charges (58 atoms, 50 k-points): 32 s on 16 vCPUs (AMD EPYC)."]}}